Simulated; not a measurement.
{"formula": "C14H11LiO4", "space_group": "P-1", "property": "relaxed structure and formation energy", "method": {"name": "r²SCAN+rVV10", "program": "dft", "known_error": "On molecular and organic crystals with hydrogen in our tests, none with a Hubbard U, it put 14 formation energies 0.1 eV per atom below their measured enthalpies, and made volumes 5% too small, on average. Its competing phases and elements may have used any of our builds. Put on one zero, their energies agreed within 0.13 meV per atom in nine of ten, but about one magnetic run in fifty ended in another state."}, "notes": ["The hull is built from a list of measured and predicted phases of these elements, in the same method. Most of those were relaxed by a learned potential and then loosely by DFT, which in a few left the potential's cell as it was.", "The formation energy leaves out zero-point energy, which matters with so much hydrogen.", "An organic compound can lie far above the hull and still keep, since its bonds change only over high barriers.", "The groups are judged by their atoms' distances, and leave out bonds to metals.", "A label such as H1 counts that element's sites, in the structure's order.", "The formation energy is relative to bcc Li, H₂ molecules, graphite and O₂ molecules.", "Our list of phases has no other structure of this formula, so none was compared.", "The gap in r²SCAN+rVV10 is typically 20 to 30% too narrow, by our tests."], "structure": {"cell": {"a": 5.359, "b": 8.265, "c": 13.14, "alpha": 95.68, "beta": 94.6, "gamma": 95.04}, "sites": [["Li", "2i", 0.2034, 0.0586, 0.0614], ["H", "2i", 0.0467, 0.1635, 0.6307], ["H", "2i", 0.0278, 0.444, 0.9216], ["H", "2i", 0.079, 0.2206, 0.2246], ["H", "2i", 0.1387, 0.3697, 0.3989], ["H", "2i", 0.1622, 0.7743, 0.2094], ["H", "2i", 0.185, 0.6673, 0.4798], ["H", "2i", 0.3712, -0.0054, 0.2929], ["H", "2i", 0.3631, 0.4583, 0.2624], ["H", "2i", 0.4161, 0.7665, 0.0404], ["H", "2i", 0.444, 0.3235, 0.6035], ["H", "2i", 0.4291, 0.1423, 0.4672], ["C", "2i", 0.0118, 0.2948, 0.7778], ["C", "2i", 0.0292, 0.7131, 0.6241], ["C", "2i", 0.0615, 0.7977, 0.7218], ["C", "2i", 0.1288, 0.2608, 0.6884], ["C", "2i", 0.1194, 0.4173, 0.8523], ["C", "2i", 0.2119, 0.7338, 0.5559], ["C", "2i", 0.278, 0.9035, 0.7519], ["C", "2i", 0.3164, 0.9948, 0.857], ["C", "2i", 0.3533, 0.3498, 0.6732], ["C", "2i", 0.3451, 0.5057, 0.8374], ["C", "2i", 0.4277, 0.8398, 0.5855], ["C", "2i", 0.4618, 0.4717, 0.7476], ["C", "2i", 0.461, 0.9234, 0.6832], ["C", "2i", 0.4616, 0.6394, 0.9138], ["O", "2i", 0.1379, 0.9928, 0.9135], ["O", "2i", 0.3388, 0.6643, 0.9958], ["O", "2i", 0.344, 0.2774, 0.0992], ["O", "2i", 0.4673, 0.931, 0.115]], "relaxed_in": "r²SCAN+rVV10", "before_relaxation": {"source": "a measured one from the Crystallography Open Database", "space_group": "P-1", "cell": {"a": 5.36, "b": 8.569, "c": 13.5, "alpha": 98.83, "beta": 93.8, "gamma": 95.52}, "sites": [["Li", "2i", 0.2082, 0.0593, 0.0613], ["H", "2i", 0.0463, 0.172, 0.6414], ["H", "2i", 0.0486, 0.4365, 0.9158], ["H", "2i", 0.0626, 0.2216, 0.2323], ["H", "2i", 0.1184, 0.3614, 0.3961], ["H", "2i", 0.1327, 0.772, 0.207], ["H", "2i", 0.1803, 0.6799, 0.4899], ["H", "2i", 0.3996, 0.0058, 0.2945], ["H", "2i", 0.4046, 0.4682, 0.2655], ["H", "2i", 0.408, 0.771, 0.041], ["H", "2i", 0.4111, 0.3233, 0.6125], ["H", "2i", 0.4617, 0.1406, 0.4599], ["C", "2i", 0.0155, 0.2901, 0.7811], ["C", "2i", 0.0269, 0.7121, 0.6244], ["C", "2i", 0.0605, 0.7947, 0.7218], ["C", "2i", 0.1213, 0.2566, 0.6915], ["C", "2i", 0.1233, 0.4137, 0.8541], ["C", "2i", 0.2045, 0.7362, 0.5568], ["C", "2i", 0.2738, 0.9015, 0.7525], ["C", "2i", 0.3151, 0.9908, 0.8582], ["C", "2i", 0.3374, 0.3466, 0.6744], ["C", "2i", 0.3404, 0.5046, 0.8373], ["C", "2i", 0.417, 0.8421, 0.5865], ["C", "2i", 0.447, 0.4703, 0.7468], ["C", "2i", 0.4525, 0.9232, 0.6847], ["C", "2i", 0.4566, 0.6406, 0.9127], ["O", "2i", 0.1375, 0.9886, 0.9145], ["O", "2i", 0.3416, 0.6646, 0.996], ["O", "2i", 0.3564, 0.2742, 0.1028], ["O", "2i", 0.4673, 0.9368, 0.1133]]}}, "values": {"formation_energy_eV_per_atom": -0.383, "energy_above_hull_meV_per_atom": 153, "cohesive_energy_eV_per_atom": 5.27, "band_gap_eV": 3.69, "gap_is_direct": false, "least_direct_gap_eV": 3.72, "density_g_per_cm3": 1.45, "volume_Å3_per_atom": 9.58, "magnetic_order": "none", "covalent_groups_of_non_metals_per_formula_unit": {"C7H6O2": 1, "C7H5O2": 1}, "dimensions_of_bonding": 1, "is_polar": false, "nearest_neighbours_Å": {"H–O": 1.01, "H–C": 1.08, "C–O": 1.23, "C–C": 1.38, "Li–O": 1.9}, "neighbours": {"Li": "4 O (2 at 1.90 and 2 at 1.96 Å) [LiO₄ tetrahedron, angles 93 to 120°]", "H1, H2, H3, H4, H5, H6, H7, H8, H10 and H11": "1 C at 1.08 to 1.09 Å", "H9": "1 O at 1.01 Å, facing 1 O at 1.59 Å (O–H···O 166°)", "C1, C2, C3, C4, C5, C6, C9, C11, C12 and C13": "1 H at 1.08 to 1.09 Å and 2 C at 1.38 to 1.40 Å (C–C–C 120°)", "C7 and C10": "3 C at 1.40 to 1.50 Å", "C8 and C14": "2 O at 1.23 to 1.31 Å (123° apart) and 1 C at 1.48 to 1.50 Å", "O1": "1 C at 1.26 Å and 2 Li at 1.90 and 1.96 Å", "O2": "1 H at 1.01 Å and 1 C at 1.31 Å", "O3 and O4": "1 C at 1.23 to 1.27 Å and 1 Li at 1.90 to 1.96 Å"}, "shortest_distances_of_other_pairs_Å": {"Li–Li": 2.66}, "lowest_mixture_of_other_formulas": [{"formula": "C", "share_of_atoms": 0.4}, {"formula": "CH4", "space_group": "I-43m", "share_of_atoms": 0.25, "formation_energy_eV_per_atom": -0.258, "structure_is_from": "the Materials Project"}, {"formula": "H2O", "space_group": "R-3", "share_of_atoms": 0.25, "formation_energy_eV_per_atom": -1.067, "structure_is_from": "the Materials Project"}, {"formula": "Li2CO3", "space_group": "C2/c", "share_of_atoms": 0.1, "formation_energy_eV_per_atom": -2.05, "structure_is_from": "the Materials Project"}], "energy_above_that_mixture_meV_per_atom": 153}, "measured": ["Measured at 120 K: a = 5.360 Å, b = 8.569 Å, c = 13.500 Å, α = 98.83°, β = 93.80° and γ = 95.52° (Rees et al., CrystEngComm, 2013; COD 7211113). The relaxed volume is 5.5% smaller. In the measured cell, the relaxed fractional coordinates put every atom but H within 0.09 Å of its measured place, and every H within 0.23 Å. A measured place of H is often rough, above all where it was found with X-rays, which hardly see H and put it too near the atom that it is bonded to."], "notes_on_the_results": {"notes": ["DFT reaches this structure both by itself and after a learned potential has taken the relaxation's first steps. No distortion of lower symmetry was looked for, except any that an order of spins or orbitals brings, so the crystal may be unstable against one.", "Its volume ends 5% smaller than in the measured structure from which it began. The calculation leaves out thermal and zero-point expansion.", "Through its 4 O, Li shares an edge with 1 Li. That count leaves out C.", "The strongest bonds, judged by their lengths, form chains, and the shortest contact between those is H–H at 2.20 Å. Between atoms other than H it is C–O at 3.12 Å.", "No moments survive from a start with parallel spins.", "The band gap is indirect, from a point near k = (−0.5, 0.27, 0.35) to the zone-boundary point k = (0.5, 0, 0). At their nearest, the two edges' k-points lie 0.28 Å⁻¹ apart. The least direct gap lies at the zone-boundary point k = (0.5, 0, 0). Here k is in the reciprocal axes of the conventional cell."]}, "run_times": {"relaxation_and_ground_state": ["The learned potential PET-MAD, first guess at the structure, which DFT may not use (60 atoms): 28 s on 4 vCPUs (Intel Xeon).", "r²SCAN+rVV10 single point, 2 runs (60 atoms, 20 k-points, spin-polarised): 16 to 17 s each on 16 vCPUs (AMD EPYC).", "r²SCAN+rVV10 relaxation, 4 runs (60 atoms): from 14 s (18 k-points, 2 steps) to 34 s (20 k-points, 13 steps) on 16 vCPUs (AMD EPYC), summing to 97 s.", "r²SCAN+rVV10 single point with band energies, 3 runs (60 atoms, 18 k-points): from 9 s (bands at 15 k-points) to 31 s (bands at 88 k-points) on 16 vCPUs (AMD EPYC), summing to 57 s.", "Together these used 52 vCPU-minutes."]}}